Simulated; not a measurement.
{"formula": "Li4TiO4", "space_group": "Cmcm", "property": "elastic stiffness", "method": {"name": "r²SCAN, from the stresses under strains of about 1% with the atoms relaxed, at 0 K", "program": "dft", "known_error": "In our tests of r²SCAN on semiconductors and insulators without moments, the bulk modulus was typically 6% from the measured one (167 crystals), and the shear modulus 4%, mostly too high (57)."}, "notes": ["The constants are the independent ones, in Voigt's notation, with x along a and y in the plane of a and b.", "The first three moduli are a polycrystal's, as Hill's means of Reuss's and Voigt's bounds, and they give the sound speeds and the Debye temperature. The hydrostatic bulk modulus is a single crystal's, in the limit of zero pressure. The minimum conductivity is Cahill's estimate of what vibrations alone would carry in the same solid fully disordered, at high temperature, and isn't the crystal's.", "An elastically stable crystal can still have unstable vibrations.", "The remaining notes are on the crystal's structure and ground state.", "In a wide-gap oxide of Ti, V, Nb, Ta, Mo or W, the gap in r²SCAN is typically 0 to 15% below the measured edge of absorption, by our tests."], "caution": "The crystal's structure or ground state is in some doubt; see the notes after the results.", "values": {"bulk_modulus_GPa": 86.5, "shear_modulus_GPa": 45.8, "young_modulus_GPa": 117, "poisson_ratio": 0.27, "elastically_stable": true, "elastic_constants_GPa": {"C11": 166, "C12": 41.7, "C13": 57.0, "C22": 139, "C23": 57.2, "C33": 167, "C44": 51.5, "C55": 47.3, "C66": 30.5}, "density_g_per_cm3": 2.61, "hydrostatic_bulk_modulus_GPa": 85.9, "bulk_modulus_bounds_GPa": [85.9, 87.0], "shear_modulus_bounds_GPa": [44.7, 46.9], "universal_anisotropy_index": 0.26, "bulk_over_shear_modulus": 1.89, "young_moduli_along_x_y_z_GPa": [142, 116, 134], "linear_compressibilities_along_x_y_z_per_TPa": [3.78, 4.82, 3.04], "longitudinal_sound_speed_km_per_s": 7.51, "transverse_sound_speed_km_per_s": 4.19, "mean_sound_speed_km_per_s": 4.66, "debye_temperature_K": 647, "minimum_lattice_thermal_conductivity_W_per_m_K": 1.9}, "structure": {"cell": {"a": 7.884, "b": 7.357, "c": 6.12}, "sites": [["Li", "8e", 0.1593, 0, 0], ["Li", "8g", 0.1456, 0.2682, 0.25], ["Ti", "4c", 0, 0.6589, 0.25], ["O", "8f", 0, 0.2031, 0.5016], ["O", "8g", 0.1982, 0.5308, 0.25]], "relaxed_in": "r²SCAN", "starting_structure": "a calculated one from the Materials Project"}, "ground_state": {"method": "r²SCAN", "program": "dft", "energy_above_hull_meV_per_atom": 0, "magnetic_order": "none"}, "notes_on_the_results": {"notes": ["The remaining notes are on the crystal's structure and ground state.", "Learned potentials relaxed some other structures of this formula and put them higher, and DFT didn't calculate them, so one may still be lower."]}, "run_times": {"this_property": ["r²SCAN relaxation in a fixed cell for the elastic constants, 7 runs (18 atoms, 96 k-points): from 8 s (3 steps) to 14 s (5 steps) on 16 vCPUs (AMD EPYC), summing to 83 s."]}}